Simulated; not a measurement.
{"formula": "Ce3PbSn6", "space_group": "Cmmm", "property": "magnetic ground state among collinear orders", "method": {"name": "r²SCAN", "program": "dft", "known_error": "On compounds of Ce, Yb and the actinides in our tests, it told rightly whether a magnet has a net moment or is an antiferromagnet in 29 of 41, and gave moments to 30 of 43 that have no magnetic order. Its competing phases and elements may have used any of our builds. Put on one zero, their energies agreed within 0.13 meV per atom in nine of ten, but about one magnetic run in fifty ended in another state."}, "notes": ["The moments are spins alone, and a site's is that within a sphere whose radius is about 0.4 of its atom's shortest bond.", "A label such as Ce1 counts that element's sites, in the structure's order.", "The values with spin–orbit coupling rest on a further run, with no atom moved and the spins started along c. All the others leave it out. A small change in Ce's spin doesn't show that the coupling matters little.", "r²SCAN leaves the 4f electron of trivalent Ce at the Fermi level, which can make an insulator a metal. A partly filled 4f shell has several states in r²SCAN, and a calculation can end in one that is up to 0.1 eV per atom above the lowest.", "r²SCAN can give a metal moments that are too large, or that the real one lacks, and can choose the wrong order.", "The moment on Ce is the spin alone, without the orbital moment, which opposes the spin and is usually larger."], "caution": "Some of these results are doubtful; see the notes after them.", "structure": {"cell": {"a": 4.574, "b": 26.148, "c": 4.666}, "sites": [["Ce", "2a", 0, 0, 0], ["Ce", "4i", 0, 0.184, 0], ["Pb", "2c", 0.5, 0, 0.5], ["Sn", "4i", 0, 0.4055, 0], ["Sn", "4j", 0, 0.0955, 0.5], ["Sn", "4j", 0, 0.2877, 0.5]], "relaxed_in": "r²SCAN", "starting_structure": "a calculated one from the Open Quantum Materials Database"}, "values": {"magnetic_order": "antiferromagnetic", "kind_of_order_is_decided_in_this_method": false, "net_moment_μB_per_formula_unit": 0.0, "site_moments_μB": {"Ce1": [0.96, -0.96], "Ce2": [0.99, -0.99]}, "with_spin_orbit": {"sizes_of_spin_moments_μB": {"Ce": 0.96}}, "without_it_on_the_same_k_points": {"sizes_of_spin_moments_μB": {"Ce": 0.98}}, "list_of_orders": [{"order": "the ground state's order (spins opposed in half of the Ce2–Ce2 pairs at 4.13 Å, all of the Ce1–Ce1 pairs at 4.67 Å and none of the Ce1–Ce2 pairs at 4.80 Å)", "energy_meV_per_magnetic_atom": -7.9}, {"order": "spins opposed in half of the Ce2–Ce2 pairs at 4.13 Å, all of the Ce1–Ce1 pairs at 4.67 Å and all of the Ce1–Ce2 pairs at 4.80 Å", "energy_meV_per_magnetic_atom": -3.7}, {"order": "spins opposed in half of the Ce2–Ce2 pairs at 4.13 Å, none of the Ce1–Ce1 pairs at 4.67 Å and all of the Ce1–Ce2 pairs at 4.80 Å", "energy_meV_per_magnetic_atom": -0.8}, {"order": "spins opposed in all of the Ce2–Ce2 pairs at 4.13 Å, none of the Ce1–Ce1 pairs at 4.67 Å and all of the Ce1–Ce2 pairs at 4.80 Å", "energy_meV_per_magnetic_atom": -0.3}, {"order": "parallel spins", "energy_meV_per_magnetic_atom": 0}]}, "ground_state": {"method": "r²SCAN", "program": "dft", "energy_above_hull_meV_per_atom": 5}, "notes_on_the_results": {"notes": ["By their coarse meshes of k-points, the list's energies can be several meV off.", "The magnetic order is undecided, since the lowest states are too close to rank with confidence. One of them has a net moment of 2.9 μB per formula unit, and the values are for another. Spins are opposed in half of the Ce2–Ce2 pairs at 4.14 Å and in all of the Ce1–Ce1 pairs at 4.57 Å.", "This is the lowest state found from 14 collinear starts. The list's distances and energies, per Ce, are from rougher runs with fewer k-points, on the structure relaxed from parallel spins. With the two compared states relaxed and with the full k-points, this state lies 4.0 meV per Ce below parallel spins. The list leaves out further states, from −0.2 up."]}}